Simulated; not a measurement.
{"formula": "Sc2MnPdC", "space_group": "P4/mmm", "property": "relaxed structure and formation energy", "method": {"name": "r²SCAN", "program": "dft", "known_error": "On magnetic metals in our tests, it missed measured formation enthalpies by 0.08 eV per atom and volumes by 2% on average. Its competing phases and elements may have used any of our builds. Put on one zero, their energies agreed within 0.13 meV per atom in nine of ten, but about one magnetic run in fifty ended in another state."}, "notes": ["A learned potential took the relaxation's first steps, and DFT finished it. No distortion of lower symmetry was looked for, except any that an order of spins or orbitals brings, so the crystal may be unstable against one.", "The hull is built from a list of measured and predicted phases of these elements, in the same method. Most of those were relaxed by a learned potential and then loosely by DFT, which in a few left the potential's cell as it was.", "In our tests the cohesive energies of 22 transition metals missed by 0.4 eV per atom on average, and a compound carries its elements' errors in proportion.", "The states at the Fermi level are averaged over about 0.1 eV.", "Our list of phases has no other structure of this formula, so none was compared.", "r²SCAN can give a metal moments that are too large, or that the real one lacks, and can choose the wrong order."], "values": {"formation_energy_eV_per_atom": -0.619, "energy_above_hull_meV_per_atom": 0, "cohesive_energy_eV_per_atom": 5.22, "band_gap_eV": 0.0, "states_at_fermi_level_per_eV_per_atom": 0.44, "unenhanced_sommerfeld_coefficient_mJ_per_K2_per_mol_of_atoms": 1.03, "density_g_per_cm3": 5.59, "volume_Å3_per_atom": 15.64, "magnetic_order": "antiferromagnetic", "kind_of_order_is_decided_in_this_method": true, "net_moment_μB_per_formula_unit": 0.0, "dimensions_of_bonding": 3, "is_polar": false, "nearest_neighbours_Å": {"Mn–C": 1.92, "Sc–C": 2.25, "Sc–Pd": 2.96}, "neighbours": {"Sc": "2 C at 2.25 Å (180° apart), 4 Mn at 2.96 Å, 4 Pd at 2.96 Å and 4 Sc at 3.19 Å", "Mn": "2 C at 1.92 Å (180° apart), 8 Sc at 2.96 Å and 4 Pd at 3.19 Å", "Pd": "8 Sc at 2.96 Å and 4 Mn at 3.19 Å [cuboctahedron]", "C": "2 Mn at 1.92 Å (180° apart) and 4 Sc at 2.25 Å [CMn₂Sc₄ octahedron]"}, "shortest_distances_of_other_pairs_Å": {"Mn–Mn": 3.85, "Pd–Pd": 3.85}, "lowest_mixture_of_other_formulas": [{"formula": "ScPd", "space_group": "Pm-3m", "share_of_atoms": 0.4, "formation_energy_eV_per_atom": -0.908, "structure_is_from": "the Materials Project"}, {"formula": "Sc3MnC4", "space_group": "Immm", "share_of_atoms": 0.229, "formation_energy_eV_per_atom": -0.554, "structure_is_by_analogy": true}, {"formula": "Sc4C3", "space_group": "I-43d", "share_of_atoms": 0.2, "formation_energy_eV_per_atom": -0.641, "structure_is_from": "the Materials Project"}, {"formula": "Mn", "share_of_atoms": 0.171}], "energy_above_that_mixture_meV_per_atom": -1}, "structure": {"cell": {"a": 4.508, "c": 3.848}, "sites": [["Sc", "2e", 0, 0.5, 0.5], ["Mn", "1a", 0, 0, 0], ["Pd", "1c", 0.5, 0.5, 0], ["C", "1b", 0, 0, 0.5]], "relaxed_in": "r²SCAN", "before_relaxation": {"source": "a calculated one from the Alexandria database", "space_group": "P4/mmm", "cell": {"a": 4.563, "c": 3.74}, "sites": [["Sc", "2e", 0, 0.5, 0.5], ["Mn", "1a", 0, 0, 0], ["Pd", "1c", 0.5, 0.5, 0], ["C", "1b", 0, 0, 0.5]]}}, "notes_on_the_results": {"notes": ["The formation energy is relative to hcp Sc (ferromagnetic in r²SCAN, unlike the real metal; the moments lower that metal by about 40 meV per Sc atom), antiferromagnetic δ-Mn (lower in r²SCAN than its usual form), fcc Pd (ferromagnetic in r²SCAN, unlike the real metal; the moments lower that metal by about 10 meV per Pd atom) and graphite."]}, "run_times": {"relaxation_and_ground_state": ["The learned potential PET-OMat, first guess at the structure, which DFT may not use (5 atoms): 11 s on 4 vCPUs (AMD EPYC).", "r²SCAN single point, 13 runs: from 7 s (5 atoms, 108 k-points, spin-polarised) to 27 s (10 atoms, 288 k-points, spin-polarised, light settings) on 4 vCPUs (AMD EPYC), summing to 3.6 min.", "r²SCAN single point, 4 runs (spin-polarised): from 13 s (20 atoms, 126 k-points, light settings) to 20 s (20 atoms, 180 k-points, light settings) on 16 vCPUs (AMD EPYC), summing to 65 s.", "r²SCAN relaxation, 2 runs (5 atoms, 448 k-points, 6 steps): 14 s and 20 s (spin-polarised) on 4 vCPUs (AMD EPYC).", "r²SCAN relaxation, 3 runs (10 atoms, spin-polarised): from 16 s (256 k-points, 5 steps) to 26 s (252 k-points, 7 steps) on 16 vCPUs (AMD EPYC), summing to 60 s.", "r²SCAN single point with band energies (10 atoms, 576 k-points, bands at 247 k-points, spin-polarised): 28 s on 16 vCPUs (AMD EPYC).", "Together these used 58 vCPU-minutes."]}}